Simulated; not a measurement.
{"formula": "Ca3Ag4Ge4", "space_group": "Immm", "property": "surface energy and work function", "of": {"face": "(0 0 1)", "terminations": ["Ca, with 2 Ag at 0.64 Å beneath it as cut", "CaGe2, with Ca at 1.83 Å beneath it as cut"]}, "method": {"name": "r²SCAN on a slab", "program": "dft", "known_error": "In our r²SCAN tests, work functions were 0.2 eV too low on average and up to 0.7 (37 faces of 16 crystals), and five elements' mean surface energies within 21% of measurement; compounds' are untested."}, "notes": ["The surface stress is rough: in our test on one face of a metal, it went from 0.8 to 1.9 N/m with the mesh and the thickness.", "The cut breaks 15.8 Ca–Ge (3.12 to 3.20 Å), 12.6 Ca–Ag (3.59 Å), 6.3 Ag–Ge (2.64 Å) and 3.2 Ca–Ca (3.66 Å) bonds per nm², for the two new faces together.", "The slab's two sides differ, so its energy and stress are their means, and any pair of numbers is in the order of the terminations.", "The slab is bare and stoichiometric. A learned potential (PET-OMat) chose its cut and starting positions, from which r²SCAN relaxed it, with its middle held. A reconstruction may have been missed, and no other thickness was tried."], "structure": {"cell": {"a": 4.391, "b": 7.219, "c": 14.538}, "sites": [["Ca", "2a", 0, 0, 0], ["Ca", "4j", 0.5, 0, 0.3742], ["Ag", "8l", 0, 0.3047, 0.33], ["Ge", "4h", 0, 0.1744, 0.5], ["Ge", "4i", 0, 0, 0.2202]], "relaxed_in": "r²SCAN", "starting_structure": "a calculated one from the Alexandria database", "slab": {"atoms": 22, "thickness_A": 14.5, "surface_cell": {"a": 4.39, "b": 7.22, "gamma": 90.0}}}, "values": {"mean_surface_energy_J_per_m2": 0.93, "work_function_eV": [2.72, 3.9], "mean_tensile_surface_stress_averaged_over_directions_N_per_m": 0.3, "outer_atoms_move_out_from_slab_middle_A": [{"Ca": -0.11}, {"Ge": 0.0, "Ca": -0.09}]}, "ground_state": {"method": "r²SCAN", "program": "dft", "energy_above_hull_meV_per_atom": 37, "magnetic_order": "none"}, "notes_on_the_results": {"notes": ["Another cut of this face gives 0.92 J/m², as the mean of its two sides."]}, "run_times": {"this_property": ["The learned potential PET-OMat, first guess at the structure, which DFT may not use (11 atoms): 10 s on 4 vCPUs (Intel Xeon).", "The learned potential PET-OMat, screening and relaxations of candidate slabs, 3 runs (at most 112 atoms): from 42 s (1 face) to 4.6 min (13 faces) on 16 vCPUs (AMD EPYC), summing to 6.4 min.", "r²SCAN relaxation in a fixed cell, 4 runs (cell with vacuum): from 20 s (22 atoms, 45 k-points, 5 steps) to 80 s (44 atoms, 20 k-points, 6 steps) on 16 vCPUs (AMD EPYC), summing to 3.5 min.", "r²SCAN single point, 8 runs: from 50 s (11 atoms, 936 k-points) to 3.5 min (44 atoms, 56 k-points, cell with vacuum) on 16 vCPUs, summing to 13 min.", "Together these used 6.2 vCPU-hours.", "These runs were for 4 cuts of its faces together."]}}